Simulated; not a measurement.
{"material": "amorphous Nb₂O₅ on monolayer WS₂", "family": "amorphous insulators on monolayer channels", "design": {"channel": "WS2", "host": "Nb", "guest": null, "share": 0.4, "nitrogen": 0}, "what": "one periodic stack of amorphous Nb₂O₅ and monolayer WS₂, with two interfaces", "formula": "Nb32W12H8O84S24", "method": "A stack is periodic, with one perfect trigonal prismatic sheet of 12 formula units between the two faces of a film of the insulator. The film was melted and quenched alone by the learned potential PET-MAD, with every mass set to 25 u, and four hydrogens on each face, which extra anions balance (two H₂O in an oxide). Restraints kept it within 21 Å, the anions apart, and each hydrogen on an anion near its face. That potential, with D3's dispersion, laid the sheet on the film and set the stack's height. Then r²SCAN+rVV10 relaxed its atoms for up to about eight steps at Γ, and r²SCAN at one other k-point lined up the sheet and the film's middle by the potentials at their atoms. The insulator's edges are medians over 6 cells of the glass alone, which PET-MAD quenched and r²SCAN relaxed. They are from PBE0 with 1/ε∞ of exact exchange, in one snapshot of PET-MAD's zero-point and 300 K vibrations. The sheet is cut from the 2H crystal, as r²SCAN+rVV10 relaxes that. Its edges are the free sheet's in HSE06, each moved as spin–orbit coupling moves r²SCAN's. The code is our DFT code, but for the crystal, the spin–orbit shifts and the glass's ε∞, which are VASP's.", "check_against_measurements": {"summary": "This method failed its check, against 20 barriers for holes by photoemission on MoS₂ and WS₂ of one or more layers. A change of insulator was 1.31 eV off (root mean square), where 0.5 was allowed and predicting no change gives 1.28. The values were 1.0 eV off, and the worst, one each of TiO₂ and ZnO, 2.5 eV. Three changes of channel on silica were 0.95 eV off, against 0.57. Six conduction edges by internal photoemission were from 0.4 eV too low to 1.4 eV too high. These figures are from before hydrogen was tethered to the anions in the melt. The channel's gap, which the barrier for electrons subtracts, is unchecked, as are the density, the permittivity and the bonds.", "properties": {}}, "caveats": ["The barriers rest on the dipoles of the film's faces, which the potential and the assumed amount of hydrogen set, and the standard errors leave that out. The potential feels no long-range field, and nothing keeps a film unpolarised. So a stack's barriers are for the film's middle, between faces whose own can differ by 2 eV. An insulator that is grown on a sheet may meet it quite differently, and its screening of the sheet's gap isn't included.", "A stack has a gap if r²SCAN gives it over 0.3 eV at its one k-point. The others are averaged in, and the mean is unsound if they are the majority.", "By our own rule, a cell is partly crystallised if its cations' strongest Bragg peak is over half a perfect crystal's. Glassy ones have 0.15 to 0.4 of it, and some lie between.", "The hybrid's gaps of these glasses can miss those of real films by about 2 eV either way. Silica's is 9.9 eV against a measured 8.9 (Afanas'ev and Stesmans, 2000).", "The quick quench leaves defects in some films, such as molecules of water, or silicon with under four anions."], "this_stack": {"electron_barrier_ev": 0.081, "hole_barrier_ev": 3.097, "r2scan_gap_at_one_k_point_ev": 1.569}, "mean_of_all_stacks": {"electron_barrier_ev": -0.037, "hole_barrier_ev": 3.216, "percent_with_a_gap": 100.0}, "partly_crystallised": false, "strongest_bragg_peak_of_the_cations": 0.223, "closest_pair_across_without_hydrogen": {"atoms": "S–O", "angstrom": 2.93}, "hydrogens_on_no_anion": 0, "oxygens_with_two_or_more_hydrogens": 2, "quench_ps": 14.7, "structure_from_learned_potential": {"lattice_angstrom": [[10.97, 0.0, 0.0], [-5.485, 9.5, 0.0], [0.0, 0.0, 26.064]], "sites_fractional": [["W", 0.186, 0.6722, 0.0651], ["S", 0.8536, 0.3396, 0.0058], ["S", 0.8512, 0.3391, 0.1249], ["W", 0.3522, 0.0056, 0.0641], ["S", 0.0199, 0.6713, 0.0054], ["S", 0.0188, 0.6733, 0.1246], ["W", 0.185, 0.1736, 0.0638], ["S", 0.8515, 0.84, 0.0047], ["S", 0.8517, 0.8386, 0.1242], ["W", 0.3517, 0.5054, 0.0642], ["S", 0.0174, 0.1726, 0.0045], ["S", 0.0189, 0.1717, 0.1247], ["W", 0.5185, 0.839, 0.0642], ["S", 0.1842, 0.5051, 0.0048], ["S", 0.1863, 0.5061, 0.1249], ["W", 0.518, 0.3388, 0.064], ["S", 0.1847, 0.0051, 0.0041], ["S", 0.1847, 0.0067, 0.1227], ["W", 0.6851, 0.6727, 0.0641], ["S", 0.3523, 0.3395, 0.0039], ["S", 0.3521, 0.3391, 0.1239], ["W", 0.8514, 0.0059, 0.0647], ["S", 0.5186, 0.6722, 0.0041], ["S", 0.5187, 0.6725, 0.124], ["W", 0.685, 0.1722, 0.0646], ["S", 0.3513, 0.8385, 0.0044], ["S", 0.3525, 0.8401, 0.1243], ["W", 0.8525, 0.5058, 0.0648], ["S", 0.5185, 0.1722, 0.0046], ["S", 0.5176, 0.1726, 0.1242], ["W", 0.0177, 0.8384, 0.0641], ["S", 0.6865, 0.5057, 0.0044], ["S", 0.6846, 0.506, 0.1239], ["W", 0.0191, 0.3387, 0.0654], ["S", 0.6851, 0.0065, 0.0044], ["S", 0.6843, 0.0057, 0.1245], ["O", 0.8054, 0.8296, 0.8367], ["O", 0.7954, 0.0024, 0.7583], ["O", 0.4034, 0.3694, 0.3642], ["Nb", 0.7458, 0.0194, 0.4693], ["O", 0.0466, 0.6586, 0.4176], ["O", 0.0574, 0.5665, 0.7482], ["O", 0.4141, 0.2857, 0.8775], ["Nb", 0.7115, 0.6934, 0.4268], ["O", 0.2448, 0.7442, 0.6958], ["O", 0.159, 0.0149, 0.6498], ["O", 0.3374, 0.255, 0.6118], ["Nb", 0.9955, 0.951, 0.3794], ["O", 0.5775, 0.026, 0.8151], ["O", 0.3147, 0.8884, 0.6079], ["O", 0.2088, 0.0353, 0.3778], ["O", 0.4782, 0.5175, 0.6709], ["Nb", 0.4907, 0.6894, 0.5254], ["Nb", 0.954, 0.8829, 0.6608], ["O", 0.5178, 0.7933, 0.5834], ["Nb", 0.9772, 0.2823, 0.3463], ["O", 0.2104, 0.3548, 0.5467], ["O", 0.7838, 0.999, 0.5462], ["O", 0.959, 0.2011, 0.4708], ["O", 0.0261, 0.564, 0.6323], ["Nb", 0.8569, 0.3761, 0.7469], ["O", 0.7961, 0.5, 0.7279], ["O", 0.2194, 0.9102, 0.2289], ["O", 0.0679, 0.3754, 0.2937], ["O", 0.7849, 0.0736, 0.8684], ["O", 0.4235, 0.1658, 0.4333], ["O", 0.9058, 0.0269, 0.6475], ["O", 0.0682, 0.6997, 0.5295], ["Nb", 0.3572, 0.769, 0.3452], ["Nb", 0.2405, 0.0345, 0.4615], ["O", 0.3117, 0.6732, 0.5155], ["Nb", 0.1747, 0.6885, 0.4777], ["O", 0.6973, 0.0798, 0.4046], ["O", 0.3479, 0.5989, 0.3225], ["O", 0.8988, 0.3871, 0.3826], ["O", 0.2126, 0.2029, 0.4595], ["Nb", 0.4707, 0.6209, 0.7461], ["O", 0.9495, 0.2659, 0.5703], ["O", 0.359, 0.5015, 0.4593], ["Nb", 0.4199, 0.2059, 0.3625], ["O", 0.9544, 0.7921, 0.6016], ["O", 0.5077, 0.7725, 0.7015], ["O", 0.611, 0.2652, 0.8102], ["Nb", 0.3503, 0.5042, 0.3843], ["O", 0.3052, 0.5985, 0.8767], ["Nb", 0.858, 0.696, 0.851], ["O", 0.557, 0.0908, 0.2565], ["O", 0.9874, 0.1094, 0.3592], ["Nb", 0.8096, 0.0928, 0.607], ["O", 0.9125, 0.7229, 0.9136], ["O", 0.4958, 0.1529, 0.595], ["O", 0.5324, 0.7503, 0.8021], ["Nb", 0.4197, 0.8158, 0.6443], ["O", 0.7975, 0.1668, 0.3079], ["O", 0.7193, 0.1733, 0.497], ["O", 0.8811, 0.5624, 0.3084], ["O", 0.0716, 0.4679, 0.4811], ["Nb", 0.7281, 0.2094, 0.8542], ["O", 0.8699, 0.7482, 0.3759], ["O", 0.7793, 0.2571, 0.6272], ["Nb", 0.4841, 0.3528, 0.8188], ["O", 0.307, 0.9089, 0.784], ["O", 0.0374, 0.9135, 0.3082], ["Nb", 0.6254, 0.0758, 0.3408], ["O", 0.7793, 0.7356, 0.684], ["O", 0.8882, 0.3502, 0.8173], ["O", 0.8439, 0.4567, 0.5361], ["Nb", 0.6032, 0.1836, 0.6542], ["Nb", 0.707, 0.9296, 0.8141], ["O", 0.2775, 0.5335, 0.7366], ["Nb", 0.9262, 0.6017, 0.5868], ["O", 0.8135, 0.91, 0.4264], ["O", 0.7056, 0.2805, 0.9108], ["Nb", 0.2167, 0.9417, 0.2994], ["O", 0.0461, 0.9245, 0.4484], ["O", 0.5548, 0.8801, 0.3281], ["O", 0.593, 0.54, 0.7572], ["O", 0.3831, 0.1912, 0.7727], ["O", 0.0386, 0.8381, 0.7198], ["Nb", 0.3285, 0.4136, 0.6132], ["O", 0.4683, 0.5366, 0.5638], ["O", 0.7271, 0.5218, 0.4211], ["Nb", 0.8844, 0.5512, 0.3809], ["Nb", 0.1476, 0.5215, 0.6839], ["O", 0.5638, 0.3232, 0.6795], ["O", 0.7499, 0.5355, 0.6201], ["Nb", 0.1703, 0.3359, 0.4786], ["O", 0.1549, 0.378, 0.3942], ["O", 0.687, 0.2028, 0.7291], ["O", 0.5578, 0.6519, 0.3898], ["O", 0.9676, 0.3466, 0.7017], ["O", 0.6218, 0.0026, 0.637], ["O", 0.0179, 0.7219, 0.8146], ["O", 0.4014, 0.9822, 0.3466], ["O", 0.3043, 0.6176, 0.6305], ["O", 0.197, 0.7567, 0.313], ["O", 0.447, 0.0238, 0.6965], ["O", 0.6605, 0.6853, 0.4946], ["Nb", 0.1387, 0.7686, 0.7526], ["O", 0.2232, 0.0378, 0.535], ["Nb", 0.2933, 0.0514, 0.6], ["O", 0.2808, 0.885, 0.4629], ["Nb", 0.6577, 0.5238, 0.6846], ["O", 0.6852, 0.5039, 0.8565], ["Nb", 0.896, 0.3244, 0.5133], ["Nb", 0.4767, 0.0851, 0.7665], ["O", 0.6012, 0.2475, 0.3478], ["O", 0.5749, 0.8648, 0.478], ["O", 0.3445, 0.1421, 0.2928], ["O", 0.1706, 0.3703, 0.6539], ["O", 0.3137, 0.6882, 0.409], ["O", 0.3867, 0.4642, 0.811], ["H", 0.638, 0.1494, 0.2355], ["H", 0.2179, 0.9629, 0.1992], ["H", 0.9431, 0.5453, 0.2873], ["H", 0.4968, 0.1327, 0.2567], ["H", 0.3738, 0.6765, 0.8565], ["H", 0.2216, 0.6063, 0.8768], ["H", 0.6881, 0.4476, 0.8853], ["H", 0.3261, 0.4738, 0.8363]]}, "structure_after_r2scan": {"lattice_angstrom": [[10.97, 0.0, 0.0], [-5.485, 9.5, 0.0], [0.0, 0.0, 26.064]], "sites_fractional": [["W", 0.1982, 0.6963, 0.0702], ["S", 0.8659, 0.3636, 0.0102], ["S", 0.8643, 0.3629, 0.1304], ["W", 0.3649, 0.0293, 0.0695], ["S", 0.0322, 0.6954, 0.0098], ["S", 0.0311, 0.6965, 0.1302], ["W", 0.1979, 0.1979, 0.069], ["S", 0.8643, 0.8632, 0.009], ["S", 0.8643, 0.8626, 0.1296], ["W", 0.3649, 0.5299, 0.0696], ["S", 0.0307, 0.1972, 0.0093], ["S", 0.0313, 0.1959, 0.1299], ["W", 0.5315, 0.8631, 0.0695], ["S", 0.1974, 0.5295, 0.0099], ["S", 0.1987, 0.5298, 0.1303], ["W", 0.5307, 0.3628, 0.0695], ["S", 0.1978, 0.0296, 0.0091], ["S", 0.1972, 0.0309, 0.1281], ["W", 0.698, 0.6964, 0.0693], ["S", 0.3649, 0.3639, 0.009], ["S", 0.3643, 0.3631, 0.1297], ["W", 0.8647, 0.0297, 0.0695], ["S", 0.5312, 0.6964, 0.0092], ["S", 0.5318, 0.6966, 0.1297], ["W", 0.6979, 0.1967, 0.0697], ["S", 0.3643, 0.8623, 0.0094], ["S", 0.3657, 0.8632, 0.1299], ["W", 0.8649, 0.5296, 0.07], ["S", 0.5307, 0.1958, 0.0096], ["S", 0.5306, 0.1964, 0.1299], ["W", 0.0302, 0.8619, 0.0692], ["S", 0.6981, 0.5289, 0.0093], ["S", 0.6974, 0.5297, 0.1297], ["W", 0.0313, 0.3631, 0.0703], ["S", 0.6981, 0.0304, 0.0093], ["S", 0.6981, 0.0296, 0.1299], ["O", 0.7918, 0.8133, 0.8361], ["O", 0.7841, 0.9918, 0.7577], ["O", 0.403, 0.3675, 0.3635], ["Nb", 0.7425, 0.0157, 0.4645], ["O", 0.0399, 0.6469, 0.4175], ["O", 0.0569, 0.5603, 0.7462], ["O", 0.387, 0.2701, 0.8791], ["Nb", 0.7091, 0.687, 0.4256], ["O", 0.2427, 0.7366, 0.6926], ["O", 0.1554, 0.0025, 0.6426], ["O", 0.3405, 0.2516, 0.6129], ["Nb", 0.9924, 0.9466, 0.3774], ["O", 0.5689, 0.0125, 0.8172], ["O", 0.3265, 0.8917, 0.6063], ["O", 0.2073, 0.0317, 0.3742], ["O", 0.4754, 0.5076, 0.6694], ["Nb", 0.4922, 0.683, 0.5238], ["Nb", 0.9501, 0.8737, 0.6562], ["O", 0.5221, 0.7841, 0.5825], ["Nb", 0.9713, 0.2791, 0.3477], ["O", 0.203, 0.3412, 0.5462], ["O", 0.7785, 0.0001, 0.5426], ["O", 0.9514, 0.195, 0.4672], ["O", 0.0207, 0.5502, 0.6311], ["Nb", 0.8612, 0.3717, 0.7476], ["O", 0.7955, 0.4931, 0.727], ["O", 0.2206, 0.9114, 0.2293], ["O", 0.0621, 0.385, 0.2975], ["O", 0.7846, 0.0668, 0.8669], ["O", 0.4216, 0.1595, 0.4291], ["O", 0.9047, 0.0195, 0.6416], ["O", 0.0722, 0.6933, 0.5296], ["Nb", 0.353, 0.7631, 0.3427], ["Nb", 0.2416, 0.0306, 0.458], ["O", 0.3156, 0.6725, 0.514], ["Nb", 0.1746, 0.6825, 0.4769], ["O", 0.6939, 0.0691, 0.3991], ["O", 0.3452, 0.5928, 0.3205], ["O", 0.8885, 0.3744, 0.3868], ["O", 0.2039, 0.193, 0.4564], ["Nb", 0.4708, 0.6171, 0.7455], ["O", 0.9296, 0.2662, 0.5647], ["O", 0.3536, 0.4936, 0.4587], ["Nb", 0.419, 0.2044, 0.3584], ["O", 0.9457, 0.7768, 0.5974], ["O", 0.5097, 0.7673, 0.699], ["O", 0.5897, 0.2443, 0.8178], ["Nb", 0.3468, 0.5008, 0.3827], ["O", 0.2881, 0.5804, 0.8697], ["Nb", 0.8461, 0.6805, 0.8487], ["O", 0.5556, 0.087, 0.2526], ["O", 0.9846, 0.1047, 0.357], ["Nb", 0.8061, 0.0885, 0.6046], ["O", 0.907, 0.7098, 0.9101], ["O", 0.5084, 0.1578, 0.5969], ["O", 0.5215, 0.7435, 0.8006], ["Nb", 0.4188, 0.8068, 0.643], ["O", 0.7978, 0.1633, 0.3045], ["O", 0.7093, 0.1687, 0.4892], ["O", 0.8804, 0.5485, 0.3081], ["O", 0.0727, 0.4628, 0.4788], ["Nb", 0.722, 0.1996, 0.8561], ["O", 0.8672, 0.7407, 0.3753], ["O", 0.7863, 0.2502, 0.6352], ["Nb", 0.4679, 0.3363, 0.8223], ["O", 0.299, 0.8966, 0.783], ["O", 0.0311, 0.9037, 0.3071], ["Nb", 0.6234, 0.0702, 0.3347], ["O", 0.7776, 0.7272, 0.6784], ["O", 0.8781, 0.3495, 0.8188], ["O", 0.8379, 0.456, 0.5305], ["Nb", 0.6048, 0.1757, 0.6578], ["Nb", 0.7012, 0.9202, 0.8146], ["O", 0.2765, 0.525, 0.733], ["Nb", 0.9205, 0.5893, 0.5851], ["O", 0.8124, 0.9041, 0.4242], ["O", 0.704, 0.2618, 0.9147], ["Nb", 0.213, 0.936, 0.2997], ["O", 0.0458, 0.9171, 0.4454], ["O", 0.549, 0.8734, 0.3225], ["O", 0.6012, 0.5491, 0.755], ["O", 0.3747, 0.1787, 0.7735], ["O", 0.0376, 0.8329, 0.7148], ["Nb", 0.3283, 0.4098, 0.6129], ["O", 0.4615, 0.5243, 0.5606], ["O", 0.7197, 0.5133, 0.419], ["Nb", 0.8796, 0.5435, 0.3804], ["Nb", 0.1453, 0.5132, 0.682], ["O", 0.5587, 0.3131, 0.6823], ["O", 0.7469, 0.5187, 0.6199], ["Nb", 0.1675, 0.3295, 0.4781], ["O", 0.153, 0.3719, 0.3928], ["O", 0.6836, 0.2018, 0.7349], ["O", 0.5543, 0.6477, 0.3894], ["O", 0.9749, 0.3357, 0.7064], ["O", 0.6192, 0.9963, 0.634], ["O", 0.005, 0.7116, 0.8091], ["O", 0.3969, 0.9745, 0.343], ["O", 0.3043, 0.6085, 0.6279], ["O", 0.1888, 0.7475, 0.3128], ["O", 0.4518, 0.0163, 0.6985], ["O", 0.6633, 0.6809, 0.494], ["Nb", 0.132, 0.7608, 0.7503], ["O", 0.2409, 0.0396, 0.5315], ["Nb", 0.3031, 0.0542, 0.5978], ["O", 0.2754, 0.876, 0.4576], ["Nb", 0.656, 0.5131, 0.6847], ["O", 0.6672, 0.49, 0.858], ["Nb", 0.8847, 0.3211, 0.5054], ["Nb", 0.471, 0.0744, 0.7694], ["O", 0.5989, 0.2407, 0.3441], ["O", 0.5752, 0.8572, 0.4751], ["O", 0.341, 0.1386, 0.2908], ["O", 0.161, 0.361, 0.6488], ["O", 0.314, 0.6829, 0.4068], ["O", 0.3838, 0.4565, 0.8078], ["H", 0.6328, 0.1395, 0.2292], ["H", 0.2197, 0.9684, 0.2006], ["H", 0.9612, 0.5664, 0.2875], ["H", 0.4937, 0.1268, 0.2509], ["H", 0.3511, 0.6711, 0.8544], ["H", 0.2018, 0.579, 0.8774], ["H", 0.6708, 0.4437, 0.8895], ["H", 0.3222, 0.4718, 0.8315]]}, "definitions": "The barrier for holes is the channel's valence edge less the insulator's, and that for electrons is the insulator's conduction edge less the channel's. By our own rule, the glass's valence edge passes over one filled level for every 20 anions, which in oxides usually puts it 0.2 to 0.7 eV under the highest, and with nitrogen can put it further. Its conduction edge passes over up to as many empty levels that are spread over fewer than ten atoms.", "run_times": ["r²SCAN and HSE06 on the channel in our DFT code, 2 runs (3 to 12 atoms): 22 to 28 s each on 16 vCPUs (AMD EPYC, Intel Xeon).", "melt, quench and vibrations of the glass with PET-MAD, 6 runs (98 atoms): 1,696 to 1,790 s each on 4 vCPUs (Intel Xeon).", "r²SCAN relaxation of the glass in our DFT code, 6 runs (98 atoms): 217 to 749 s each on 16 vCPUs (AMD EPYC, Intel Xeon).", "levels of the glass in our DFT code, once with HSE06 and twice with dielectric-dependent PBE0, 6 runs (98 atoms): 242 to 459 s each on 16 vCPUs (AMD EPYC).", "melt and quench of the film with PET-MAD, 16 runs (124 atoms): 790 to 2,065 s each on 4 vCPUs (AMD EPYC, Intel Xeon).", "relaxation of the sheet on the film with PET-MAD and D3, 16 runs (160 atoms): 249 to 810 s each on 4 vCPUs (AMD EPYC, Intel Xeon).", "r²SCAN+rVV10 relaxation of the stack in our DFT code, 16 runs (160 atoms): 60 to 149 s each on 16 vCPUs (AMD EPYC, Intel Xeon)."]}